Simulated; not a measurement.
{"formula": "C7H3NF2", "space_group": "P-1", "property": "orbital make-up of the electronic states", "method": {"name": "r²SCAN+rVV10, with Löwdin's projections of the states", "program": "our DFT code", "known_error": "In our tests on 61 crystals, our DFT code and VASP agreed within 0.05 eV on a centre and 1 point on a share nine times in ten, but another choice of orbitals often changes a share by 10 to 60% of itself, and typically moves a centre by 0.1 eV, or by 0.3 for an early metal's d and 0.7 for a metal's p."}, "notes": ["Our DFT code projects the states on free atoms' orbitals, made orthogonal by Löwdin's method, and our own script averages over energy, so counts and shares are approximate.", "A shell's centre is the mean energy of the middle 80% of its filled states, over all its element's atoms, and its marks are the means around their 10% and 90% points. Its count includes its share of the bonds, so a formally empty shell has one too.", "What a shell has below the lowest energy that is counted, as in the 2s bands of N, O and F, is left out, so its count can be short.", "Energies are from the valence-band top, and states are counted down to −12 eV. A shell may have gaps between its marks, so its centre is a mean and needn't be a level. Weight in a distant band can pull a mark far out, and the centre too.", "The shares of the highest filled and the lowest empty state are means over any states that are degenerate with them. Those within 0.3 eV can differ, since a flatter band nearby can outweigh that state.", "The rest of the states lies in shells that aren't named, such as most elements' outer s, or in no orbital, as between the atoms.", "The remaining notes are on the crystal's structure and ground state.", "In a crystal of molecules, the gap in r²SCAN+rVV10 was typically 35 to 45% narrower than by G₀W₀ in our tests."], "values": {"filled_shells": {"C 2p": {"electrons_per_atom": 2.6, "centre_eV": -4.71, "lower_mark_eV": -9.6, "upper_mark_eV": -0.5}, "H 1s": {"electrons_per_atom": 0.7, "centre_eV": -5.34, "lower_mark_eV": -9.6, "upper_mark_eV": -3.0}, "N 2p": {"electrons_per_atom": 3.5, "centre_eV": -2.84, "lower_mark_eV": -3.8, "upper_mark_eV": -1.3}, "F 2p": {"electrons_per_atom": 5.3, "centre_eV": -5.67, "lower_mark_eV": -9.0, "upper_mark_eV": -3.0}}, "shares_within_0.3_eV_of_the_valence_band_top_percent": {"C 2p": 86, "F 2p": 11, "N 2p": 2, "the rest": 1}, "shares_within_0.3_eV_of_the_conduction_band_bottom_percent": {"C 2p": 78, "N 2p": 16, "F 2p": 3, "the rest": 4}, "shares_of_the_highest_filled_state_percent": {"C 2p": 87, "F 2p": 10, "N 2p": 1, "the rest": 1}, "shares_of_the_lowest_empty_state_percent": {"C 2p": 80, "N 2p": 14, "F 2p": 2, "the rest": 4}}, "structure": {"cell": {"a": 6.468, "b": 7.084, "c": 7.225, "alpha": 111.2, "beta": 105.17, "gamma": 100.83}, "sites": [["C", "2i", 0.2308, 0.2375, 0.2602], ["C", "2i", 0.2319, 0.4365, 0.3886], ["C", "2i", 0.2457, 0.2034, 0.0626], ["C", "2i", 0.248, 0.6039, 0.3283], ["C", "2i", 0.253, 0.807, 0.4664], ["C", "2i", 0.2584, 0.3631, 0.9933], ["C", "2i", 0.2601, 0.5605, 0.127], ["H", "2i", 0.219, 0.1142, 0.3154], ["H", "2i", 0.2467, 0.0489, 0.9587], ["H", "2i", 0.2667, 0.3335, 0.8383], ["N", "2i", 0.2587, 0.9734, 0.5809], ["F", "2i", 0.2206, 0.4769, 0.581], ["F", "2i", 0.2719, 0.7174, 0.0651]], "relaxed_in": "r²SCAN+rVV10", "starting_structure": "a measured one from the Crystallography Open Database"}, "ground_state": {"method": "r²SCAN+rVV10", "program": "our DFT code", "energy_above_hull_meV_per_atom": 376, "magnetic_order": "none"}, "notes_on_the_results": {"notes": ["The remaining notes are on the crystal's structure and ground state.", "Its volume ends 8% smaller than in the measured structure from which it began. The calculation leaves out thermal and zero-point expansion."]}, "run_times": {"this_property": ["Our DFT code, r²SCAN+rVV10 single point with density of states (26 atoms, 80 k-points, 810-point k-mesh for the density of states): 50 s on 16 vCPUs (AMD EPYC)."]}}